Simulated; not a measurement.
{"material": "amorphous Hf₆₁Zr₂₃Sr₁₆ oxide", "family": "amorphous high-κ oxides", "design": {"base": "Hf", "second": "Sr", "second_percent": 16, "third": "Zr", "third_percent": 23, "fourth": null, "fourth_percent": 0, "nitrogen": 0}, "nominal_atomic_percent": {"Hf": 21.48, "O": 64.79, "Sr": 5.63, "Zr": 8.1}, "method": "One cell of this glass, which learned potentials quenched from the melt and DFT then relaxed. One cell's values scatter about the glass's. Springs kept the hot anions from pairing. So fast a quench leaves more disorder than a real glass has, and the composition may really crystallise or unmix. VASP then calculated the cells in r²SCAN+rVV10 at one k-point, without spin. A cell counts as relaxed if no force is over 0.15 eV/Å. A learned potential proposes how the ions follow a strain or a field, and directions in which it slides are pinned. That can leave one cell's modulus a fifth too high. The moduli are Voigt's averages, an upper bound. Neighbours are counted within 1.32 times the cation's usual distance to its three nearest anions, and their means are over the cations. The mean bond length averages each kind of bond's median. The formation energy is from the elements' crystals and molecules, whose runs had their own cutoff and k-meshes, with no correction. The electrons' responses are plain r²SCAN's. The spectrum is of independent electrons on a finer mesh, with the empty bands raised by HSE06's shift. Tauc's line is fitted where α is 30,000 to 200,000 per cm, and no gap is given where it ends well below the cells' lowest transitions. The index is at 633 nm, from ε∞ in a finite field, with that spectrum's dispersion.", "check_against_measurements": {"summary": "Against measurements on dense films and bulk glasses of oxides and oxynitrides, this method's mean error, and its root-mean-square error in a change, were: density 1% low and 5% (45 cases); Young's modulus 18% low and 21% (29 cases); index 1% high and 3% (34 cases); dielectric constant κ 3% low and 37% (76 cases); Tauc gap 13% low and 23% (31 cases, and 1 with no value). Over amorphous materials of all sorts, they were 1% high and 2% for 50 bond lengths, and 1% high and 13% for 53 coordination numbers. No formation energy or thermal conductivity was compared.", "properties": {"density": {"bar": "met", "least_change_taken_as_resolved": "12%"}, "Young's modulus": {"bar": "missed, with an error in a change of 21% (23% among films), against a bar of 11% and 64% for predicting no change", "least_change_taken_as_resolved": "26%"}, "refractive index": {"bar": "missed, with an error in a change of 4.1% among films, against a bar of 3.5% and 19% for predicting no change", "least_change_taken_as_resolved": "7%"}, "dielectric constant κ": {"bar": "missed, with an error in a change of 37% (45% among films), against a bar of 15% and 90% for predicting no change", "least_change_taken_as_resolved": "57%"}, "Tauc gap": {"bar": "missed, with an error in a change of 23%, against a bar of 9% and 39% for predicting no change", "least_change_taken_as_resolved": "26%"}, "mean bond length": {"bar": "missed, with an error in a change of 2.7% among films, against a bar of 2% and 22% for predicting no change", "least_change_taken_as_resolved": "4%"}, "mean coordination number": {"bar": "missed, with an error in a change of 13% (15% among films), against a bar of 10% and 69% for predicting no change", "least_change_taken_as_resolved": "17%"}}}, "atoms_in_the_cell": {"Hf": 21, "O": 64, "Sr": 6, "Zr": 8}, "density_g_per_cm3": 7.66, "youngs_modulus_gpa": 112.093, "mean_coordination": 6.514, "mean_bond_length_angstrom": 2.202, "formation_energy_ev_per_atom": -3.661, "bulk_modulus_gpa": 107.646, "shear_modulus_gpa": 42.253, "failures": [], "structure_from_the_learned_potential": {"cubic_cell_side_angstrom": 10.972, "positions_angstrom": {"Hf": [[9.009, 2.808, 5.335], [6.798, 2.706, 1.754], [1.015, 0.654, 3.179], [2.881, 0.832, 5.691], [0.641, 10.169, 10.92], [0.616, 5.574, 4.269], [3.254, 10.755, 8.891], [8.107, 8.231, 6.233], [9.841, 10.916, 5.6], [5.049, 6.957, 5.093], [4.951, 7.711, 1.172], [4.11, 4.357, 10.751], [5.37, 9.913, 6.65], [5.143, 6.506, 8.496], [10.546, 5.472, 7.843], [3.249, 3.287, 3.349], [8.447, 8.105, 0.573], [0.539, 1.885, 7.851], [4.121, 0.484, 1.017], [6.459, 9.807, 9.507], [9.123, 1.31, 10.46]], "O": [[9.379, 7.089, 2.161], [8.504, 1.609, 1.378], [8.526, 4.115, 1.375], [9.857, 5.424, 9.808], [0.564, 3.798, 1.562], [8.925, 9.669, 1.788], [7.396, 0.521, 9.913], [3.287, 7.841, 4.65], [4.261, 9.618, 2.07], [3.88, 6.576, 6.902], [1.835, 2.105, 4.379], [0.992, 9.725, 1.959], [7.063, 3.105, 6.424], [2.603, 1.503, 7.914], [8.791, 9.229, 4.568], [8.187, 8.535, 9.584], [4.044, 2.626, 5.461], [10.221, 1.585, 3.98], [2.266, 0.417, 10.75], [9.893, 9.405, 6.952], [5.926, 0.923, 1.673], [6.132, 3.793, 0.204], [6.115, 8.716, 5.139], [8.184, 6.526, 5.145], [5.819, 5.093, 5.162], [3.347, 4.326, 1.66], [10.07, 10.598, 9.729], [0.142, 10.105, 4.268], [0.807, 7.348, 3.35], [0.168, 2.033, 9.82], [0.885, 0.482, 6.324], [4.469, 4.533, 8.713], [5.486, 7.055, 2.951], [2.114, 4.245, 10.256], [7.922, 0.923, 5.102], [0.103, 1.188, 1.311], [7.311, 6.438, 0.547], [3.927, 2.283, 10.787], [2.667, 1.63, 2.068], [10.087, 4.22, 3.999], [6.937, 5.272, 8.653], [1.556, 9.571, 9.147], [8.428, 2.964, 9.676], [2.638, 10.619, 4.045], [4.58, 10.345, 10.41], [5.137, 0.372, 5.228], [0.588, 7.076, 8.571], [7.696, 3.082, 3.674], [7.198, 9.675, 7.45], [10.575, 8.31, 10.881], [6.385, 7.04, 6.909], [2.936, 7.517, 1.414], [0.73, 3.774, 7.51], [6.51, 8.953, 0.544], [5.239, 0.304, 8.18], [9.106, 6.995, 7.575], [9.724, 1.649, 6.863], [2.411, 4.829, 4.329], [0.581, 6.126, 6.087], [4.962, 8.612, 8.526], [4.659, 6.433, 10.546], [3.312, 10.087, 6.871], [9.242, 4.413, 6.604], [5.247, 2.96, 3.157]], "Sr": [[7.589, 5.7, 3.014], [6.164, 2.461, 8.809], [6.813, 10.124, 3.178], [0.905, 6.146, 0.353], [2.977, 4.326, 6.845], [1.897, 8.137, 6.748]], "Zr": [[8.04, 4.865, 10.4], [1.682, 2.542, 0.259], [6.022, 2.22, 4.949], [10.104, 8.497, 8.796], [7.373, 5.243, 6.568], [2.586, 8.689, 3.007], [10.148, 8.73, 3.043], [9.913, 2.934, 2.307]]}}, "structure_relaxed_by_dft": {"cubic_cell_side_angstrom": 10.932, "positions_angstrom": {"Hf": [[8.984, 2.795, 5.346], [6.769, 2.706, 1.742], [1.019, 0.646, 3.181], [2.893, 0.838, 5.673], [0.607, 10.178, 10.885], [0.612, 5.547, 4.238], [3.245, 10.708, 8.862], [8.085, 8.202, 6.205], [9.813, 10.866, 5.576], [5.027, 6.926, 5.068], [4.969, 7.66, 1.154], [4.092, 4.336, 10.672], [5.351, 9.879, 6.613], [5.101, 6.495, 8.447], [10.514, 5.447, 7.835], [3.239, 3.279, 3.335], [8.409, 8.072, 0.576], [0.55, 1.838, 7.832], [4.102, 0.455, 1.024], [6.447, 9.772, 9.465], [9.071, 1.312, 10.41]], "O": [[9.318, 7.059, 2.162], [8.468, 1.596, 1.369], [8.481, 4.098, 1.372], [9.8, 5.455, 9.803], [0.553, 3.788, 1.575], [8.909, 9.653, 1.758], [7.34, 0.546, 9.884], [3.275, 7.823, 4.636], [4.277, 9.567, 2.064], [3.841, 6.565, 6.865], [1.824, 2.112, 4.378], [0.998, 9.696, 1.944], [7.057, 3.096, 6.414], [2.612, 1.498, 7.865], [8.764, 9.21, 4.542], [8.152, 8.48, 9.544], [4.033, 2.637, 5.431], [10.188, 1.549, 3.985], [2.276, 0.397, 10.727], [9.875, 9.345, 6.919], [5.894, 0.931, 1.679], [6.102, 3.779, 0.181], [6.1, 8.688, 5.106], [8.164, 6.499, 5.123], [5.801, 5.058, 5.155], [3.286, 4.276, 1.612], [9.978, 10.548, 9.684], [0.175, 10.037, 4.264], [0.807, 7.323, 3.334], [0.186, 1.968, 9.803], [0.891, 0.46, 6.286], [4.455, 4.502, 8.649], [5.462, 7.008, 2.953], [2.092, 4.219, 10.172], [7.881, 0.918, 5.092], [0.101, 1.173, 1.318], [7.201, 6.432, 0.582], [3.91, 2.26, 10.737], [2.667, 1.613, 2.075], [10.065, 4.175, 4.016], [6.904, 5.286, 8.634], [1.491, 9.574, 9.09], [8.408, 2.981, 9.629], [2.652, 10.586, 4.024], [4.574, 10.298, 10.372], [5.111, 0.389, 5.211], [0.622, 7.037, 8.553], [7.691, 3.053, 3.656], [7.181, 9.648, 7.419], [10.544, 8.297, 10.861], [6.352, 7.031, 6.872], [2.951, 7.486, 1.395], [0.707, 3.734, 7.516], [6.501, 8.946, 0.557], [5.219, 0.297, 8.154], [9.079, 6.956, 7.546], [9.692, 1.625, 6.856], [2.416, 4.831, 4.303], [0.58, 6.076, 6.066], [4.942, 8.59, 8.5], [4.608, 6.402, 10.486], [3.306, 10.038, 6.846], [9.212, 4.397, 6.607], [5.241, 3.006, 3.13]], "Sr": [[7.54, 5.656, 3.021], [6.135, 2.453, 8.753], [6.79, 10.103, 3.15], [0.944, 6.14, 0.34], [2.931, 4.318, 6.817], [1.827, 8.148, 6.672]], "Zr": [[7.986, 4.863, 10.376], [1.699, 2.539, 0.275], [6.011, 2.238, 4.926], [10.088, 8.464, 8.777], [7.356, 5.231, 6.568], [2.591, 8.664, 2.989], [10.122, 8.704, 3.022], [9.868, 2.903, 2.313]]}}, "run_times": ["melt and quench on the learned potential PET-MAD-S 1.6 (with VASP's single points, to correct its pressure), 6 runs (97 to 102 atoms): 6,434 to 7,731 s each on 4 vCPUs (AMD EPYC).", "r²SCAN+rVV10 relaxation in VASP, 6 runs (97 to 102 atoms): 414 to 948 s each on 16 vCPUs (AMD EPYC).", "r²SCAN response to a field in VASP, 4 runs (97 to 102 atoms): 965 to 1,862 s each on 16 vCPUs (AMD EPYC, Intel Xeon).", "r²SCAN+rVV10 force constants in VASP, 4 runs (97 to 102 atoms): 756 to 1,417 s each on 16 vCPUs (AMD EPYC).", "r²SCAN+rVV10 elastic constants in VASP, 6 runs (97 to 102 atoms): 1,323 to 1,867 s each on 16 vCPUs (AMD EPYC, Intel Xeon).", "HSE06 levels in VASP, 4 runs (97 to 102 atoms): 296 to 386 s each on 16 vCPUs (AMD EPYC, Intel Xeon).", "r²SCAN optical spectrum in VASP, 4 runs (97 to 102 atoms): 658 to 1,226 s each on 16 vCPUs (AMD EPYC, Intel Xeon)."]}